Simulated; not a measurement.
{"formula": "Tl2MnZr2S6", "space_group": "C2/m", "property": "effective masses", "method": {"name": "r²SCAN+rVV10 without spin–orbit coupling or phonons, as the bare bands' conductivity masses, averaged over each edge's carriers at 300 K", "program": "The DFT code and BoltzTraP2 26.3.1", "known_error": "We have no test on magnets, whose masses depend strongly on the functional."}, "notes": ["A carrier's mass is the harmonic mean over directions.", "The distance to the next band is the least at one k-point, among the states within 0.1 eV of the edge.", "The masses are averaged over magnetic domains.", "Spin–orbit coupling on its heavy atoms can change the masses markedly.", "The moments are held in their order, which a real crystal may have lost at 300 K. Another order, even of nearly the same energy, can halve or double a heavy mass.", "The remaining notes are on the crystal's structure and ground state.", "Without a U, the gap in r²SCAN+rVV10 of a compound with moments on an open d shell can be several times too narrow.", "r²SCAN+rVV10 can choose the wrong magnetic order, or give one to a crystal that really has none."], "structure": {"cell": {"a": 6.421, "b": 11.115, "c": 7.802, "beta": 105.65}, "sites": [["Tl", "4g", 0, 0.1653, 0], ["Mn", "2c", 0, 0, 0.5], ["Zr", "4h", 0, 0.3331, 0.5], ["S", "4i", 0.274, 0, 0.3095], ["S", "8j", 0.2324, 0.1684, 0.6921]], "relaxed_in": "r²SCAN+rVV10", "starting_structure": "a calculated one from the Alexandria database"}, "values": {"electron_mass_mₑ": 1.0, "electron_masses_by_direction_mₑ": {"along a": 0.53, "along b": 1.8, "normal to the ab plane": 2.3}, "electron_density_of_states_mass_mₑ": 3.1, "effective_density_of_conduction_states_at_300_K_per_cm3": 1.3e+20, "distance_to_the_next_conduction_band_of_its_spin_eV": 0.02, "hole_mass_mₑ": 1.4, "hole_masses_by_direction_mₑ": {"along [101]": 0.59, "along b": 3.4, "at 12° from [10−1]": 4.4}, "hole_density_of_states_mass_mₑ": 3.1, "effective_density_of_valence_states_at_300_K_per_cm3": 1.4e+20, "distance_to_the_next_valence_band_of_its_spin_eV": 0.01}, "ground_state": {"method": "r²SCAN+rVV10", "program": "dft", "energy_above_hull_meV_per_atom": 2, "magnetic_order": "antiferromagnetic"}, "notes_on_the_results": {"notes": ["The magnetic cell is twice as large as the crystal's primitive cell. That folds the bands, so the next band can be the same one, brought from another wavevector."]}, "run_times": {"this_property": ["r²SCAN+rVV10 single point with band energies, 6 runs (22 atoms, 90 k-points, spin-polarised): from 26 s (bands at 61 k-points) to 4.8 min (bands at 320 k-points) on 16 vCPUs, summing to 12 min.", "BoltzTraP2, band interpolation and Boltzmann transport (22 atoms, 16 bands, 578 irreducible k-points): 8 s on 4 vCPUs (AMD EPYC).", "Together these used 3.2 vCPU-hours."]}}